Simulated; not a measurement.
{"formula": "AgIn5Se4S4", "space_group": "P-42m", "property": "Seebeck coefficient against doping and temperature", "of": {"carriers": "holes"}, "method": {"name": "Boltzmann equation at a constant relaxation time, on HSE06's bands with spin–orbit coupling, as our own script fitted them to its levels and r²SCAN's", "program": "The DFT code and BoltzTraP2 26.3.1", "known_error": "In our tests on 16 doped crystals with gaps under 1 eV in r²SCAN, it missed 66 measured coefficients by 20 μV/K in the median, and nine in ten by under 70. Our checks add no k-points between the lines that a note describes, so a value can occasionally be off by several times what they show, above all where many bands cross near an edge, as in a supercell."}, "notes": ["Each mass is that of one parabolic band with as many holes and the same conductivity or Seebeck coefficient.", "While one sign of carrier conducts, the coefficient depends on how the relaxation time changes with energy, and not on its length. The second set of values has scattering in proportion to the density of states, which in doped crystals missed measurements by more, nearly always falling short, and sometimes had the wrong sign.", "The highest power factor is sought among the dopings of 10¹⁷ to 10²¹ per cm³ that give the coefficient the carriers' own sign, and leave the Fermi level within 0.5 eV of the gap.", "Doping only moves the Fermi level in the static crystal's bands, which is crude at 10²¹ per cm³. Phonon drag and polarons are left out, and whether the crystal can be so doped or so heated isn't calculated.", "The remaining notes are on the crystal's structure and ground state.", "r²SCAN+rVV10 puts Cu's and Ag's filled d levels too high, so such a compound's gap is typically 0.6 to 1.1 eV too narrow, and can close."], "caution": "Some of these results are doubtful; see the notes after them.", "values": {"net_doping_per_cm3": [1e+18, 1e+19, 1e+20, 1e+21], "seebeck_coefficient_microvolt_per_K": {"300 K": [659, 461, 263, 77], "600 K": [719, 520, 322, 126], "900 K": [734, 550, 352, 152]}, "seebeck_coefficient_with_scattering_by_density_of_states_microvolt_per_K": {"300 K": [644, 446, 252, 63], "600 K": [708, 510, 312, 120], "900 K": [217, 539, 349, 155]}, "seebeck_coefficient_by_axis_microvolt_per_K": {"a": {"300 K": [660, 462, 264, 77], "600 K": [719, 520, 322, 126], "900 K": [738, 550, 352, 152]}, "c": {"300 K": [null, null, null, null], "600 K": [null, null, null, null], "900 K": [null, null, null, null]}}, "conductivity_over_relaxation_time_1e18_per_ohm_m_s": {"300 K": [0.024, 0.24, 2.4, 24], "600 K": [0.024, 0.24, 2.4, 23], "900 K": [0.023, 0.23, 2.3, 22]}, "conductivity_over_relaxation_time_by_axis_1e18_per_ohm_m_s": {"a": {"300 K": [0.036, 0.36, 3.6, 36], "600 K": [0.035, 0.35, 3.5, 34], "900 K": [0.034, 0.34, 3.4, 32]}, "c": {"300 K": [null, null, null, null], "600 K": [null, null, null, null], "900 K": [null, null, null, null]}}, "undoped_seebeck_coefficient_microvolt_per_K": {"600 K": -674, "900 K": -440}, "undoped_seebeck_coefficient_with_scattering_by_density_of_states_microvolt_per_K": {"600 K": -968, "900 K": -635}, "undoped_seebeck_coefficient_by_axis_microvolt_per_K": {"a": {"600 K": -538, "900 K": -340}, "c": {"600 K": -1023, "900 K": -697}}, "undoped_conductivity_over_relaxation_time_1e18_per_ohm_m_s": {"600 K": 7.3e-05, "900 K": 0.0059}, "undoped_conductivity_over_relaxation_time_by_axis_1e18_per_ohm_m_s": {"a": {"600 K": 7.9e-05, "900 K": 0.0064}, "c": {"600 K": 6.2e-05, "900 K": 0.005}}, "undoped_carriers_of_each_sign_per_cm3": {"600 K": 450000000000000.0, "900 K": 4e+16}, "fermi_level_below_the_valence_band_top_eV": {"300 K": [-0.13, -0.07, -0.01, 0.1], "600 K": [-0.32, -0.2, -0.08, 0.09], "900 K": [-0.52, -0.34, -0.15, 0.06]}, "conductivity_mass_in_electron_masses": {"300 K": [1.2, 1.2, 1.2, 1.2], "600 K": [1.2, 1.2, 1.2, 1.2], "900 K": [1.2, 1.2, 1.3, 1.3]}, "seebeck_mass_in_electron_masses": {"300 K": [3.6, 3.6, 3.5, 2.7], "600 K": [2.9, 2.9, 2.8, 2.4], "900 K": [2.4, 2.4, 2.4, 2.1]}, "highest_power_factor_over_relaxation_time_1e10_W_per_m_K2_s": {"300 K": 21, "600 K": 40, "900 K": 52}, "doping_at_that_power_factor_per_cm3": {"300 K": 3e+20, "600 K": 6e+20, "900 K": 7e+20}, "seebeck_coefficient_at_that_power_factor_microvolt_per_K": {"300 K": 168, "600 K": 171, "900 K": 179}, "gap_of_these_bands_eV": 1.21}, "structure": {"cell": {"a": 5.71, "c": 11.484}, "sites": [["Ag", "1a", 0, 0, 0], ["In", "1b", 0.5, 0.5, 0.5], ["In", "4m", 0, 0.5, 0.2566], ["Se", "4n", 0.2755, 0.2755, 0.1227], ["S", "4n", 0.2338, 0.2338, 0.6081]], "relaxed_in": "r²SCAN+rVV10", "starting_structure": "a calculated one, made by putting other elements into a structure from the Materials Project or the Crystallography Open Database and relaxing it with the learned potential PET-OMat"}, "ground_state": {"method": "r²SCAN+rVV10", "program": "dft", "energy_above_hull_meV_per_atom": 37, "magnetic_order": "none"}, "notes_on_the_results": {"notes": ["The bands are r²SCAN's, corrected by a fit to HSE06's own levels at 34 k-points. Near the edges the fit misses a point that is left out of it by about 8 meV, on average.", "The bands have a gap of 1.21 eV, against a gap of 0.67 eV in r²SCAN with spin–orbit coupling.", "Within 0.3 eV of their top, the valence bands have maxima at A (one valley), at A (one valley, 0.02 eV lower), at Γ (one valley, 0.14 eV lower) and at Γ (one valley, 0.23 eV lower). Valleys with a barrier of under 15 meV between them count as one. Where two bands cross, the interpolation can make the crossing look like a valley.", "The sums count the calculated bands' states within 1.2 eV of the band edges, with BoltzTraP2's limit on the Fermi function's argument (fd._FD_XMAX) set to 60. For the second set, our script finds the mean squared velocity at each energy in bins of 0.005 meV, on up to eight randomly shifted k-meshes.", "BoltzTraP2 interpolated the bands from 521 k-points that symmetry leaves distinct, and misses further points near the edges by about 1 meV. The crystal's lattice planes lie up to 11.5 Å apart, so each k-point near a band edge was put on a line of 16 across the zone, at right angles to those planes. As a check, the sums were repeated with lines of half as many, and with a Fourier series that is smoother from one line to the next, each time with other random shifts. That changes the given tables of Seebeck coefficients and conductivities by 5% or less, with a coefficient's size taken as at least 86 μV/K and at most 500. Any that it changes by over 5%, or doesn't give, is null, as is an axis's coefficient wherever its conductivity is. So is any mass or power factor that rests on one, or itself changes by over 10%, or whose best doping isn't settled. The values along an axis are null wherever it conducts under 2% as well as the best, since the fit's errors of a few meV can exceed the bands' own dispersion along it.", "The undoped crystal's own electrons and holes change the coefficient by 10 μV/K or more up to 10¹⁸ per cm³ at 900 K, and the second set's often at heavier doping and lower temperature too. Those values hang on the gap, and on giving electrons and holes the same relaxation time.", "The undoped values hang on the gap, and the coefficient above all on the assumption that electrons and holes have the same relaxation time. At 600 and 900 K they hold only for a perfect crystal, since a real one's defects can outnumber so few carriers. At 300 K so few carriers cross the gap that they aren't given.", "The values without an axis are for grains of all orientations side by side. It can conduct under 5% as well along c as it does at best, so the coefficient there is of little use, and a few carriers of the other sign can set it."]}, "run_times": {"this_property": ["r²SCAN single point, 2 runs (14 atoms): 11 s (32 k-points) and 23 s (100 k-points) on 4 vCPUs (AMD EPYC).", "r²SCAN single point with band energies (14 atoms, 64 k-points, bands at 59 k-points): 17 s on 16 vCPUs (AMD EPYC).", "r²SCAN single point with band energies (14 atoms, 64 k-points, bands at 14 k-points): 20 s on 4 vCPUs (AMD EPYC).", "r²SCAN+SOC single point with band energies, 7 runs (14 atoms, 75 k-points): from 22 s (bands at 4 k-points) to 71 s (bands at 48 k-points) on 16 vCPUs, summing to 4.8 min.", "Gaussian-process model of a hybrid's correction to the bands, 3 runs: 1 to 2 s each on 4 vCPUs (Intel Xeon), summing to 4 s.", "HSE06+SOC single point with band energies, 2 runs (14 atoms, 8 k-points, light settings): 3.5 min (bands at 12 k-points) and 4.8 min (bands at 18 k-points) on 32 vCPUs (Intel Xeon).", "r²SCAN+SOC single point with band energies, 4 runs (14 atoms, 75 k-points): from 3.2 min (bands at 87 k-points) to 4.8 min (bands at 88 k-points) on 16 vCPUs (Intel Xeon), summing to 16 min.", "BoltzTraP2, band interpolation and Boltzmann transport, 3 runs (14 atoms, 10 bands): from 13 s to 17 s (both of those: 521 irreducible k-points) on 4 vCPUs (AMD EPYC), summing to 46 s.", "BoltzTraP2, band interpolation and search for valleys (14 atoms, 10 bands, 177 irreducible k-points): 5 s on 4 vCPUs (AMD EPYC).", "Together these used 10 vCPU-hours."]}}